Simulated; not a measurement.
{"formula": "CsNi2Se3", "space_group": "P-3m1", "property": "band gap", "method": {"name": "HSE06, without phonons or spin–orbit coupling, but for the values that name the coupling", "program": "dft", "known_error": "In our tests on eight compounds of Cr, Fe, Co or Ni without moments, HSE06's gap was always wider than the measured one, by 0.5 to 2.3 eV, about as much as it lay above plain r²SCAN's."}, "structure": {"cell": {"a": 6.969, "c": 7.211}, "sites": [["Cs", "2d", "1/3", "2/3", 0.3949], ["Ni", "1a", 0, 0, 0], ["Ni", "3e", 0.5, 0, 0], ["Se", "6i", 0.1708, 0.8292, 0.8349]], "relaxed_in": "r²SCAN+rVV10", "starting_structure": "a calculated one from the Alexandria database"}, "values": {"band_gap_eV": 1.01, "gap_type": "indirect", "valence_top_at": "K", "conduction_bottom_at": "M", "least_direct_gap_eV": 1.23, "least_direct_gap_at": "M", "band_gap_with_spin_orbit_eV": 0.96}, "ground_state": {"method": "r²SCAN+rVV10", "program": "dft", "energy_above_hull_meV_per_atom": 14, "band_gap_eV": 0.63, "magnetic_order": "none"}, "notes_on_the_results": {"notes": ["The gap with spin–orbit coupling is HSE06's, less the 0.05 eV that the coupling takes from the gap in r²SCAN on this structure.", "In r²SCAN the coupling makes the gap direct.", "The remaining notes are on the crystal's structure and ground state.", "Another structure of this formula, one built by analogy with a form of CsPt₂Se₃, in space group R-3m, lies 7 meV per atom below the crystal."]}, "run_times": {"this_property": ["HSE06 single point with band energies (12 atoms, 4×4×4 k-mesh, bands at 6 k-points): 84 s on 16 vCPUs (Intel Xeon).", "HSE06 single point (12 atoms, 4×4×4 k-mesh): 39 s on 16 vCPUs (Intel Xeon).", "r²SCAN single point, 2 runs (12 atoms): 16 s (48 k-points) and 22 s (135 k-points) on 4 vCPUs (Intel Xeon).", "r²SCAN single point with band energies (12 atoms, 5×5×5 k-mesh, bands at 76 k-points): 19 s on 16 vCPUs (Intel Xeon).", "r²SCAN single point with band energies, 2 runs (12 atoms, 5×5×5 k-mesh): 24 s (bands at 11 k-points) and 28 s (bands at 31 k-points) on 4 vCPUs (Intel Xeon).", "r²SCAN+SOC single point with band energies (12 atoms, 4×4×4 k-mesh, with a search for the band edges over many further k-points): 11 s on 16 vCPUs (AMD EPYC).", "Together these used 47 vCPU-minutes.", "Of these, the runs added for a study of the band edges with spin–orbit coupling (methods run: r²SCAN, r²SCAN+SOC) used 14 vCPU-minutes.", "A calculation may also rest on runs that weren't added for it."]}}